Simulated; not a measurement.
{"formula": "Hf2Nb2Zn", "space_group": "I4/mmm", "property": "electron–phonon coupling and superconductivity", "method": {"name": "Harmonic phonons and their coupling to the electrons by linear response in r²SCAN, without spin–orbit coupling, and then the isotropic Eliashberg equations, with an assumed μ* of 0.13, the conventional value (arXiv:cond-mat/9604124), which we take at the phonons' root mean square energy", "program": "dft", "known_error": "In our tests on 39 superconductors it gave 0.3 to 5.5 times the measured transition temperature, and typically 1.3 times, on 20 its λ was typically 1.5 times the value inferred from experiment, and a few metals that hardly superconduct, or don't, got transitions of up to 12 K."}, "notes": ["The mesh of phonons stands for a supercell 15 Å wide. The electrons' smearing of 0.4 eV, with which the phonons were calculated, can hide a weak charge-density wave. For the sums over the Fermi surface, the phonons and their coupling were interpolated onto a much denser mesh.", "Our own script gets the gap at 0 K, which is Δ and not 2Δ, from the isotropic transition by Mitrović's fit, the coherence length from that gap, and the penetration depth from λ and the plasma energy, as means over directions for a crystal without defects."], "values": {"electron_phonon_coupling_lambda": 0.87, "lambda_by_the_element_that_moves": {"Hf": 0.37, "Nb": 0.36, "Zn": 0.14}, "three_lowest_branches_share_of_lambda_percent": 31, "most_strongly_coupled_share_of_the_zone_that_gives_half_of_lambda_percent": 46, "superconducting_temperature_K": 6.9, "superconducting_temperature_at_other_mu_star_K": {"0.10": 8.7, "0.16": 5.4}, "superconducting_temperature_anisotropic_K": 7.6, "superconducting_temperature_by_mcmillans_formula_K": 7.2, "superconducting_temperature_by_allen_and_dynes_formula_K": 7.6, "superconducting_gap_meV": 1.1, "gap_spread_percent": 41, "london_penetration_depth_nm": 52, "coherence_length_nm": 43, "sommerfeld_coefficient_with_phonon_enhancement_mJ_per_K2_per_mol_of_formula_units": 24, "states_of_both_spins_at_fermi_level_per_eV_per_atom": 1.09, "plasma_energy_eV": 5.2, "root_mean_square_fermi_speed_1e6_m_per_s": 0.42, "coupling_weighted_logarithmic_mean_phonon_energy_meV": 14, "coupling_weighted_root_mean_square_phonon_energy_meV": 16, "lambda_times_mean_square_phonon_energy_meV2": 230, "phonon_energy_below_which_half_of_lambda_lies_meV": 16, "highest_phonon_energy_meV": 27}, "structure": {"cell": {"a": 3.358, "c": 16.661}, "sites": [["Hf", "4e", 0, 0, 0.4005], ["Nb", "4e", 0, 0, 0.2055], ["Zn", "2a", 0, 0, 0]], "relaxed_in": "r²SCAN", "starting_structure": "a calculated one from the Alexandria database"}, "ground_state": {"method": "r²SCAN", "program": "dft", "energy_above_hull_meV_per_atom": 10, "magnetic_order": "none"}, "notes_on_the_results": {"notes": ["The anisotropic transition temperature is from equations that let the gap vary over the Fermi surface, and follow the density of states away from the Fermi level. At a quarter of that temperature, the middle 90% of the states at the Fermi level have gaps of 1.00 to 1.48 meV, a spread of 41% of their mean.", "With an eighth of the points on the mesh for the Fermi surface, λ comes out within 1%, and the transition within 0.1 K. The full mesh's density of states is within 3% of the converged one. The phonons' own mesh wasn't refined. The phonons were calculated directly at none of the wavevectors that would double the primitive cell, so an instability there could be missed."]}, "run_times": {"this_property": ["r²SCAN single point, 2 runs (5 atoms): 6 s (100 k-points) and 11 s (1,125 k-points) on 4 vCPUs (Intel Xeon).", "r²SCAN relaxation (5 atoms, 512 k-points, 5 steps): 20 s on 4 vCPUs (Intel Xeon).", "r²SCAN relaxation (5 atoms, 1,125 k-points, 5 steps): 11 s on 16 vCPUs (Intel Xeon).", "r²SCAN DFPT electron–phonon coupling with its ground state, Boltzmann resistivity and Eliashberg equations (5 atoms, 200 k-points, 25-point q-mesh, 5,400-point fine k- and q-mesh): 15 min on 16 vCPUs (Intel Xeon).", "Together these used 4.0 vCPU-hours."]}}